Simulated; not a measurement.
{"formula": "BaAu6Al4", "space_group": "P1", "property": "orbital make-up of the electronic states", "method": {"name": "r²SCAN, with Löwdin's projections of the states", "program": "our DFT code", "known_error": "In our tests on 61 crystals, our DFT code and VASP agreed within 0.05 eV on a centre and 1 point on a share nine times in ten, but another choice of orbitals often changes a share by 10 to 60% of itself, and typically moves a centre by 0.1 eV, or by 0.3 for an early metal's d and 0.7 for a metal's p."}, "notes": ["Our DFT code projects the states on free atoms' orbitals, made orthogonal by Löwdin's method, and our own script averages over energy, so counts and shares are approximate.", "A shell's centre is the mean energy of the middle 80% of its filled states, over all its element's atoms, and its marks are the means around their 10% and 90% points. Its count includes its share of the bonds, so a formally empty shell has one too.", "Energies are from the Fermi level, and states are counted down to −12 eV, or −17 for Ba 5p and Al 3p. A shell may have gaps between its marks, so its centre is a mean and needn't be a level. Weight in a distant band can pull a mark far out, and the centre too.", "Densities of states are of both spins, and are converged to about 5%, except beside narrow peaks and in dips. Those at the Fermi level are averaged over about 0.1 eV, so beside a steep edge they take in its tail.", "The rest of the states lies in shells that aren't named, such as most elements' outer s, or in no orbital, as between the atoms. Most metals' empty p shells aren't projected on, so their neighbours' counts and shares take in part of that weight.", "The empty d shell of Ba is projected on for the shares, and not for the counts.", "The d shell of Ba is wide enough to take in part of the neighbours' states, so its weight at the Fermi level can be too high.", "These states are calculated without spin–orbit coupling, which would split Au 5d and Ba 5p."], "structure": {"cell": {"a": 6.594, "b": 6.648, "c": 6.838, "alpha": 118.38, "beta": 116.14, "gamma": 92.07}, "sites": [["Ba", "1a", 0, 0, 0], ["Au", "1a", 0.1077, 0.076, 0.584], ["Au", "1a", 0.2047, 0.5224, 0.0185], ["Au", "1a", 0.508, 0.5298, 0.4669], ["Au", "1a", 0.5855, 1.0142, 0.2511], ["Au", "1a", 0.6855, 0.3474, 0.7838], ["Au", "1a", 0.9502, 0.4488, 0.5108], ["Al", "1a", 0.4076, 0.6367, 0.8109], ["Al", "1a", 0.423, 0.9065, 0.4904], ["Al", "1a", 0.5269, 0.2648, 0.0347], ["Al", "1a", 0.9617, 0.633, 0.2718]], "relaxed_in": "r²SCAN", "starting_structure": "a calculated one from the Alexandria database"}, "values": {"filled_shells": {"Ba 5p": {"electrons_per_atom": 6.0, "centre_eV": -13.74, "lower_mark_eV": -13.8, "upper_mark_eV": -13.0}, "Au 5d": {"electrons_per_atom": 9.7, "centre_eV": -5.14, "lower_mark_eV": -6.6, "upper_mark_eV": -3.7}, "Al 3p": {"electrons_per_atom": 2.4, "centre_eV": -3.72, "lower_mark_eV": -7.7, "upper_mark_eV": -0.5}}, "states_at_the_fermi_level_per_eV_per_atom": 0.26, "mean_states_per_eV_per_atom_in_ranges_from_the_fermi_level": {"−1.5 to 0 eV": 0.34, "−0.3 to 0 eV": 0.3, "0 to 0.3 eV": 0.32, "0 to 1.5 eV": 0.31}, "shares_at_the_fermi_level_percent": {"Al 3p": 47, "Ba 5d": 13, "Au 5d": 12, "the rest": 28}, "states_at_the_fermi_level_per_eV_per_atom_of_its_element": {"Ba 5d": 0.36, "Au 5d": 0.058, "Al 3p": 0.33}}, "ground_state": {"method": "r²SCAN", "program": "our DFT code", "energy_above_hull_meV_per_atom": 77, "magnetic_order": "none"}, "notes_on_the_results": {"notes": ["Within 1.5 eV of the Fermi level the density of states, per eV and atom and averaged over about 0.1 eV, is highest (0.39) at the upper end of that range. Within 1.5 eV of the Fermi level it is lowest (0.24) at −0.05 eV."]}, "run_times": {"this_property": ["Our DFT code, r²SCAN single point with density of states, 2 runs (11 atoms, 7×7×7 k-mesh, 1,872-point k-mesh for the density of states): 2.6 to 2.7 min each on 16 vCPUs (AMD EPYC).", "Of these, the runs added for the analysis of the shells (methods run: r²SCAN) used 42 vCPU-minutes.", "Of these, the runs added for the analysis of the Fermi level (methods run: r²SCAN) used 43 vCPU-minutes.", "A calculation may also rest on runs that weren't added for it."]}}